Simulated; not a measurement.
{"formula": "Ti5Co4Ga", "space_group": "P4/mmm", "property": "optical response and colour of a metal", "method": {"name": "r²SCAN", "program": "dft", "known_error": "In our tests on 21 metals, its reflectance near 633 nm missed the measured one by 4 percentage points in the median, but by 19 to 28 in copper, TiN and AuAl₂, and in an earlier test by 38 in VN."}, "notes": ["The spectrum is that of independent particles, without local fields or spin–orbit coupling. The free electrons' damping isn't calculated, but taken as 0.1 eV. The transitions between bands are smeared by 0.1 eV, and their lifetimes, which would smooth peaks and dips, are left out.", "A reflectance is a flat surface's at normal incidence, and the colour is that of its mirror reflection in daylight. They and ε are means over polarisations. The film is free-standing and has that mean ε, and the sunlight is AM1.5G. The sphere is far smaller than the wavelength, and a value for a range is a mean over photon energy.", "These are the figures of the magnetic order that is given, and can change much with that order. The plasma energy and colour can be far off if the moments are false.", "The lowest plasmon is taken as the first energy at which ε₁ rises through zero with an ε₂ under 2, or under 5 if that zero is sharp. The strongest peak of energy loss can lie far higher. Over 8 eV ε₁ often grazes zero, so the plasmon can be many eV wide, and another zero could have counted. Its energy hasn't been tested against measurement.", "The remaining notes are on the crystal's structure and ground state.", "r²SCAN puts the magnetic metals Cr, Fe and Co too low in energy beside many of their compounds, so one that has been made can seem unstable, most of all where that element is among its competing phases.", "r²SCAN can give a metal moments that are too large, or that the real one lacks, and can choose the wrong order."], "structure": {"cell": {"a": 3, "c": 15.337}, "sites": [["Ti", "1a", 0, 0, 0], ["Ti", "2g", 0, 0, 0.1943], ["Ti", "2g", 0, 0, 0.3883], ["Co", "2h", 0.5, 0.5, 0.0963], ["Co", "2h", 0.5, 0.5, 0.2903], ["Ga", "1d", 0.5, 0.5, 0.5]], "relaxed_in": "r²SCAN", "starting_structure": "a calculated one from the Alexandria database"}, "values": {"unscreened_plasma_energy_of_free_electrons_eV": 2.8, "least_unscreened_plasma_energy_over_polarisations_eV": 1.87, "polarisation_of_plasmon_and_onset": "across c", "lowest_plasmon_eV": 15.72, "interband_onset_eV": null, "reflectance_percent": {"450 nm": 53, "550 nm": 50, "633 nm": 48, "650 nm": 49}, "permittivity_at_633_nm": {"ε1": 12, "ε2": 20}, "interband_ε2": {"0.5 eV": 82, "0.75 eV": 32, "1 eV": 20, "1.25 eV": 17, "1.5 eV": 17, "2 eV": 20, "3 eV": 25, "5 eV": 9.4}, "colour_CIELAB": {"L*": 76, "a*": 0, "b*": -3, "C*": 3}, "sunlight_absorbed_by_an_opaque_piece_percent": 48, "daylight_through_a_10_nm_film_percent": 20, "width_of_hyperbolic_range_eV": 0.0, "absorption_of_a_small_sphere_in_water_um2_per_um3": {"400 to 700 nm": 8.6, "700 to 1350 nm": 5.3}, "mean_interband_ε2_from_800_to_2500_nm": 28}, "ground_state": {"method": "r²SCAN", "program": "dft", "energy_above_hull_meV_per_atom": 23, "magnetic_order": "ferromagnetic"}, "notes_on_the_results": {"notes": ["The free electrons' plasma energy is 2.80 eV (3.2 across c and 1.9 along c). The plasmon is given for light polarised across c, where the crystal conducts best. That polarisation's ε₁ first rises through zero at 1.02 eV, but with an ε₂ of 17 that is too damped to count as a plasmon. The lowest zero that is sharp, or has little loss, is the plasmon at 15.72 eV.", "Up to 8 eV, the mean ε₂ of the transitions between bands has a local peak of 25 at 2.9 eV. For light polarised across c, the ε₂ of the transitions between bands is already over 1 at 0.3 eV, the lowest energy that is looked at, so no onset is given. A clear window, in which it stays under 1 just above the plasmon, is looked for only where the plasmon lies under 5 eV.", "The absorption of a small sphere of it in water has no strong, clear peak between 0.5 and 5 eV, but rises to 56 μm² per μm³ by 5 eV. The sphere's plasmon needs ε₁ near −3.5 and a small ε₂.", "From 3.18 eV to 3.67 eV, ε₁ is negative for one polarisation and positive for another, and that is the widest of several such stretches. But to count as hyperbolic it has to be larger in size than ε₂ in both, and no such range is 0.05 eV wide. Within that stretch it comes nearest at 3.40 eV, where ε is −1.7 + 21i across c and 0.80 + 20i along c."]}, "run_times": {"this_property": ["r²SCAN single point with independent-particle optics (10 atoms, 676 k-points, 338-point k-mesh for the optics, 165 bands, k·p interpolation between the k-points, spin-polarised): 73 s on 16 vCPUs (AMD EPYC)."]}}